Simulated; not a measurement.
{"formula": "FeNiAl12", "space_group": "Amm2", "property": "plasma frequency and Fermi velocity", "method": {"name": "r²SCAN", "program": "The DFT code and BoltzTraP2 26.3.1", "known_error": "In our tests on 28 metals, its plasma frequencies missed the measured ones by 13% in the median and were mostly too high, most of all in the magnets Fe and FeSn, at 1.7 and 2.6 times the measured."}, "notes": ["BoltzTraP2 interpolated the bands from 3248 irreducible k-points. The sums over the Fermi surface are at 300 K, without spin–orbit coupling. The plasma frequency is Drude's, unscreened. All electrons are taken to have one mean free path λ, which isn't calculated. Correlations that make electrons heavier are left out.", "These are the figures of the magnetic order that is given, and can change much with that order.", "The remaining notes are on the crystal's structure and ground state.", "r²SCAN puts the magnetic metals Cr, Fe and Co too low in energy beside many of their compounds, so one that has been made can seem unstable, most of all where that element is among its competing phases."], "caution": "The crystal's structure or ground state is in some doubt; see the notes after the results.", "structure": {"cell": {"a": 8.7, "b": 7.417, "c": 6.415}, "sites": [["Fe", "2a", 0, 0, 0], ["Ni", "2b", 0.5, 0, 0.0714], ["Al", "4c", 0.1503, 0, 0.6865], ["Al", "4c", 0.3489, 0, 0.3945], ["Al", "4d", 0, 0.1804, 0.3321], ["Al", "4e", 0.5, 0.1824, 0.7429], ["Al", "8f", 0.2479, 0.1791, 0.0375]], "relaxed_in": "r²SCAN", "starting_structure": "a guess, made by putting other elements into another crystal's structure, and relaxing or resizing it with learned potentials"}, "values": {"plasma_frequency_eV": 4.0, "rms_fermi_velocity_1e5_m_per_s": 4.62, "resistivity_times_mean_free_path_1e-16_ohm_m2": 15.7, "lowest_plasma_frequency_eV": 3.95, "highest_plasma_frequency_eV": 4.04, "resistivity_times_mean_free_path_along_best_axis_1e-16_ohm_m2": 15.2, "resistivity_times_mean_free_path_along_worst_axis_1e-16_ohm_m2": 16.2, "spin_polarisation_of_current_percent": 9}, "ground_state": {"method": "r²SCAN", "program": "dft", "energy_above_hull_meV_per_atom": 52, "magnetic_order": "ferromagnetic", "kind_of_order_is_decided_in_this_method": false}, "notes_on_the_results": {"notes": ["The plasma frequency is 4.04 eV along c, 4.02 along a and 3.95 along b, with a root mean square of 4.00.", "The resistivity times λ is 15.2 × 10⁻¹⁶ Ω m² along a, 15.7 along b and 16.2 along c, with a harmonic mean of 15.7.", "The mean plasma frequency is 2.95 eV for the majority spin and 2.71 eV for the minority spin, which add in squares. In these sums the two spins have 0.22 and 0.21 states per eV and atom, with root-mean-square velocities of 4.79 and 4.44 × 10⁵ m/s. With one relaxation time, the current's spin polarisation is 9%, in favour of the majority spin.", "The remaining notes are on the crystal's structure and ground state.", "The magnetic order is undecided, since the lowest states are too close to rank with confidence. DFT often gives a metal weak moments that the real one lacks, so this one's may not be real."]}, "run_times": {"this_property": ["r²SCAN single point with band energies, 13 runs (14 atoms, 500 k-points, spin-polarised): from 43 s (bands at 80 k-points) to 74 s (bands at 812 k-points) on 16 vCPUs (AMD EPYC), summing to 14 min.", "BoltzTraP2, band interpolation and Boltzmann transport, 4 runs (14 atoms): from 8 s (14 bands, 180 irreducible k-points) to 16 s (14 bands, 1,193 irreducible k-points) on 4 vCPUs (AMD EPYC), summing to 44 s.", "BoltzTraP2, band interpolation and Boltzmann transport (14 atoms, 14 bands, 3,248 irreducible k-points): 59 s on 32 vCPUs (AMD EPYC).", "Together these used 4.2 vCPU-hours."]}}